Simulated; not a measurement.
{"formula": "CaNb2O(P4O13)(P2O7)", "space_group": "C2/m", "property": "effective masses", "method": {"name": "r²SCAN without spin–orbit coupling or phonons, as the bare bands' conductivity masses, averaged over each edge's carriers at 300 K", "program": "The DFT code and BoltzTraP2 26.3.1", "known_error": "We have no test on bands as narrow as its holes', whose masses depend strongly on the functional, and whose real carriers often hop as small polarons, while in our tests the electrons' masses of 12 semiconductors were 8% off HSE06's."}, "notes": ["A carrier's mass is the harmonic mean over directions.", "The distance to the next band is the least at one k-point, among the states within 0.1 eV of the edge.", "Values are capped at 50 mₑ. A heavier mass is only rough, and the interpolation's noise can make it far too light.", "Coordinates of k are in the reciprocal axes of the conventional cell.", "The remaining notes are on the crystal's structure and ground state.", "The gap in r²SCAN is typically 20 to 30% too narrow, by our tests."], "structure": {"cell": {"a": 13.336, "b": 10.656, "c": 12.419, "beta": 96.1}, "sites": [["Ca", "4i", 0.2247, 0, 0.6363], ["Nb", "4g", 0, 0.2449, 0], ["Nb", "4i", 0.2862, 0, 0.3215], ["P", "4i", 0.1402, 0, 0.9091], ["P", "4i", 0.3431, 0, 0.0428], ["P", "8j", 0.0602, 0.2632, 0.6027], ["P", "8j", 0.1101, 0.2399, 0.2674], ["O", "4h", 0, 0.3302, 0.5], ["O", "4i", 0.1265, 0, 0.7897], ["O", "4i", 0.2593, 0, 0.9424], ["O", "4i", 0.2774, 0, 0.4589], ["O", "4i", 0.2971, 0, 0.1459], ["O", "8j", 0.0237, 0.1946, 0.3381], ["O", "8j", 0.0571, 0.2394, 0.1498], ["O", "8j", 0.0946, 0.3817, 0.9726], ["O", "8j", 0.0987, 0.116, 0.9647], ["O", "8j", 0.1018, 0.3692, 0.6756], ["O", "8j", 0.1308, 0.1688, 0.5689], ["O", "8j", 0.1506, 0.3639, 0.3005], ["O", "8j", 0.1845, 0.1317, 0.2778]], "relaxed_in": "r²SCAN", "starting_structure": "a measured one from the Crystallography Open Database"}, "values": {"electron_mass_mₑ": 1.7, "electron_masses_by_direction_mₑ": {"along b": 0.56, "along a": "over 50", "normal to the ab plane": "over 50"}, "electron_density_of_states_mass_mₑ": 4.9, "effective_density_of_conduction_states_at_300_K_per_cm3": 2.8e+20, "conduction_bottom_at": "zone-boundary point k = (0, 0, 0.5)", "distance_to_the_next_conduction_band_eV": 0.37, "hole_mass_mₑ": 4.5, "hole_masses_by_direction_mₑ": {"along b": 1.6, "at 6° from the normal to the bc plane": 29, "at 6° from c": "over 50"}, "hole_density_of_states_mass_mₑ": 7.3, "effective_density_of_valence_states_at_300_K_per_cm3": 4.9e+20, "valence_top_at": "zone-boundary point k = (0, 0, 0.5)", "distance_to_the_next_valence_band_eV": 0.0}, "ground_state": {"method": "r²SCAN", "program": "dft", "energy_above_hull_meV_per_atom": 0, "magnetic_order": "none"}, "notes_on_the_results": {"notes": ["Electrons, whose edge lies at the zone-boundary point k = (0, 0, 0.5): 0.56 mₑ along b, 61 along a and over 10000 normal to the ab plane, with a harmonic mean of 1.67. Their density-of-states mass, with all bands and valleys, is 4.94 mₑ. At the edge's own wavevector, the next band lies 0.45 eV higher. Among the states within 0.1 eV of the edge, that vertical distance falls to about 0.37 eV.", "Holes, whose edge lies at the zone-boundary point k = (0, 0, 0.5): 1.61 mₑ along b, 28.9 at 6° from the normal to the bc plane and 96 at 6° from c, with a harmonic mean of 4.50. Their density-of-states mass, with all bands and valleys, is 7.25 mₑ. At the edge's own wavevector, the next band lies 0.03 eV lower. Among the states within 0.1 eV of the edge, that vertical distance falls to zero."]}, "run_times": {"this_property": ["r²SCAN single point with band energies, 6 runs (60 atoms, 16 k-points): from 13 s (bands at 1 k-point) to 3.7 min (bands at 320 k-points) on 16 vCPUs (AMD EPYC), summing to 10 min.", "BoltzTraP2, band interpolation and Boltzmann transport (60 atoms, 12 bands, 393 irreducible k-points): 5 s on 4 vCPUs (AMD EPYC).", "Together these used 2.8 vCPU-hours."]}}